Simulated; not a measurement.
{"formula": "Rb2AcPuS4", "space_group": "P2/m", "property": "magnetic ground state among collinear orders", "method": {"name": "r²SCAN+rVV10", "program": "dft", "known_error": "On compounds of Ce, Yb and the actinides in our tests, it told rightly whether a magnet has a net moment or is an antiferromagnet in 29 of 41, and gave moments to 30 of 43 that have no magnetic order."}, "notes": ["The moments are spins alone, and a site's is that within a sphere whose radius is about 0.4 of its atom's shortest bond.", "A label such as S2 counts that element's sites, in the structure's order.", "The values with spin–orbit coupling rest on a further run, with no atom moved and the spins started along c. All the others leave it out. A small change in an actinide's spin doesn't show that the coupling matters little.", "A partly filled 5f shell has several states in r²SCAN, and a calculation can end in one that is up to 0.1 eV per atom above the lowest, with another gap and another ranking of the magnetic orders.", "The moments on plutonium are the spins alone, without the orbital moment, which opposes the spin and is usually as large or larger. The real moments on plutonium, and their order, may be quite different, or they may vanish. With five 5f electrons plutonium's real moment is about 1 μB at most, and with six it is zero, so a larger spin here doesn't mean a larger real moment.", "r²SCAN puts the filled 5f levels of plutonium too high and the empty ones too low, so the real gap may be much wider than r²SCAN's.", "With spin–orbit coupling a gap in r²SCAN+rVV10 is usually too narrow, so it needn't be nearer the real one than the gap without."], "caution": "Some of these results are doubtful; see the notes after them.", "values": {"magnetic_order": "ferromagnetic", "kind_of_order_is_decided_in_this_method": false, "net_moment_μB_per_formula_unit": 5.0, "magnetisation_T": 0.24, "site_moments_μB": {"Pu": 4.77, "S2": -0.04}, "with_spin_orbit": {"sizes_of_spin_moments_μB": {"Pu": 4.59}, "net_spin_moment_μB_per_formula_unit": 4.85}, "without_it_on_the_same_k_points": {"sizes_of_spin_moments_μB": {"Pu": 4.77}, "net_spin_moment_μB_per_formula_unit": 5.0}, "list_of_orders": [{"order": "parallel spins", "energy_meV_per_magnetic_atom": 0}, {"order": "spins opposed in none of the Pu–Pu pairs at 4.32 Å, none at 7.43 Å and all at 8.00 Å", "energy_meV_per_magnetic_atom": 0.0}, {"order": "spins opposed in none of the Pu–Pu pairs at 4.32 Å, all at 7.43 Å and all at 8.00 Å", "energy_meV_per_magnetic_atom": 0.0}, {"order": "spins opposed in all of the Pu–Pu pairs at 4.32 Å, all at 7.43 Å and all at 8.00 Å", "energy_meV_per_magnetic_atom": 0.1}]}, "structure": {"cell": {"a": 7.435, "b": 4.317, "c": 7.998, "beta": 108.14}, "sites": [["Rb", "1a", 0, 0, 0], ["Rb", "1e", 0.5, 0.5, 0], ["Ac", "1f", 0, 0.5, 0.5], ["Pu", "1g", 0.5, 0, 0.5], ["S", "2m", 0.2483, 0, 0.7045], ["S", "2n", 0.2808, 0.5, 0.3027]], "relaxed_in": "r²SCAN+rVV10", "starting_structure": "a calculated one from the Alexandria database"}, "ground_state": {"method": "r²SCAN+rVV10", "program": "dft", "energy_above_hull_meV_per_atom": 14}, "notes_on_the_results": {"notes": ["By their coarse meshes of k-points, the list's energies can be several meV off.", "The lowest orders that were compared lie within 1 meV per magnetic atom of each other, so in this method the crystal would order only below about 10 K, if at all, unless other pairs of spins couple more strongly.", "The magnetic order is undecided, since the lowest states are too close to rank with confidence. One of them has opposed spins and no net moment, and the values are for another.", "This is the lowest state found from eight collinear starts. The list's distances and energies, per Pu, are from rougher runs with fewer k-points, on the structure relaxed from parallel spins. With the full k-points, and relaxed only where that promised a gain, the best other state lies within 0.1 meV per Pu of it. In the rougher runs, an opposed order at +0.3 meV per Pu has a gap in r²SCAN+rVV10 that is 0.30 eV wider than parallel spins'. The list leaves out further states, from +0.2 up."]}}